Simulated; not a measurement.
{"formula": "SrCu2GeS4", "space_group": "P3_221", "property": "surface energy and band edges", "of": {"face": "(0 1 -1 2)", "termination": "S, with CuS at 0.12 Å beneath it as cut"}, "method": {"name": "r²SCAN on a slab, with HSE06 for the band edges that are marked so", "program": "our DFT code", "known_error": "In our tests on ten faces, ionisation energies were on average 0.4 eV off in HSE06 and 0.8 in r²SCAN, and up to 1.1 and 1.7 too low (MgO), and seven faces' affinities 0.3 and 0.4 eV off on average, and up to 0.9 and 1.2; the surface energy is untested."}, "notes": ["The cut breaks 7.0 Cu–S (2.29 to 2.34 Å), 7.0 Sr–S (3.12 to 3.20 Å) and 1.8 Ge–S (2.23 Å) bonds per nm², for the two new faces together.", "The slab is bare and stoichiometric. A learned potential (PET-OMat) chose its cut and starting positions, from which r²SCAN relaxed it, with its middle held. A reconstruction may have been missed.", "The remaining notes are on the crystal's structure and ground state.", "r²SCAN puts Cu's and Ag's filled d levels too high, so such a compound's gap is typically 0.6 to 1.1 eV too narrow, and can close."], "values": {"surface_energy_J_per_m2": 0.57, "ionisation_energy_eV": 5.19, "electron_affinity_eV": 3.66, "ionisation_energy_hse06_eV": 5.78, "electron_affinity_hse06_eV": 3.39, "gap_at_face_eV": 1.53, "tensile_surface_stress_averaged_over_directions_N_per_m": 0.2, "outer_atoms_move_out_from_slab_middle_A": {"S": -0.02}}, "structure": {"cell": {"a": 6.138, "c": 15.208}, "sites": [["Sr", "3a", 0.4454, 0, "2/3"], ["Cu", "6c", 0.0752, 0.4237, 0.5782], ["Ge", "3b", 0.2854, 0, "1/6"], ["S", "6c", 0.0371, 0.5277, 0.948], ["S", "6c", 0.1022, 0.7674, 0.5022]], "relaxed_in": "r²SCAN", "starting_structure": "a measured one from the Crystallography Open Database", "slab": {"atoms": 120, "thickness_A": 21.8, "surface_cell": {"a": 6.14, "b": 18.56, "gamma": 90.0}}}, "ground_state": {"method": "r²SCAN", "program": "our DFT code", "energy_above_hull_meV_per_atom": 0, "magnetic_order": "none"}, "notes_on_the_results": {"notes": ["The remaining notes are on the crystal's structure and ground state.", "The crystal's relaxation began in space group P3_2 with 24 atoms in the primitive cell, and ended within 0.03 Å of the higher symmetry of space group P3_221.", "An estimate puts this formula's other structure higher. It rests on a stored DFT result in ABINIT's r²SCAN, shifted by a fit to the scale of our DFT code's r²SCAN. Only the shift depends on a structure that a learned potential relaxed."]}, "run_times": {"this_property": ["The learned potential PET-OMat, first guess at the structure, which DFT may not use (24 atoms): 10 s on 4 vCPUs (Intel Xeon).", "The learned potential PET-OMat, screening and relaxations of candidate slabs, 5 runs: from 60 s (at most 128 atoms, 1 face) to 5.0 min (at most 128 atoms, 13 faces) on 16 vCPUs (AMD EPYC), summing to 14 min.", "Our DFT code, r²SCAN relaxation in a fixed cell, 10 runs (cell with vacuum): from 27 s (48 atoms, 6 k-points, 5 steps) to 6.3 min (144 atoms, 4 k-points, 8 steps) on 16 vCPUs (AMD EPYC), summing to 18 min.", "Our DFT code, r²SCAN single point, 23 runs: from 17 s (48 atoms, 4 k-points, cell with vacuum) to 6.8 min (144 atoms, 18 k-points, cell with vacuum) on 16 vCPUs (AMD EPYC), summing to 38 min.", "Our DFT code, r²SCAN single point, 4 runs: from 41 s (48 atoms, 2 k-points, cell with vacuum) to 77 s (24 atoms, 48 k-points) on 4 vCPUs (AMD EPYC), summing to 3.8 min.", "Our DFT code, r²SCAN single point with band energies, 5 runs (cell with vacuum): from 2.4 min (72 atoms, 8 k-points, bands at 17 k-points) to 7.6 min (144 atoms, 5 k-points, bands at 11 k-points) on 16 vCPUs (AMD EPYC), summing to 22 min.", "Our DFT code, r²SCAN single point with band energies (24 atoms, 32 k-points, bands at 1 k-point): 26 s on 4 vCPUs (AMD EPYC).", "Our DFT code, HSE06 single point with band energies (24 atoms, 32 k-points, bands at 4 k-points): 3.4 min on 16 vCPUs (Intel Xeon).", "Our DFT code, HSE06 single point, 5 runs (cell with vacuum): from 61 s (48 atoms, 2 k-points) to 9.3 min (96 atoms, 3 k-points) on 16 vCPUs (AMD EPYC), summing to 15 min.", "Together these used 30 vCPU-hours.", "These runs were for 5 cuts of its faces together."]}}